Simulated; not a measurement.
{"material": "amorphous La₂Si₂O₇", "defect": "Yb in place of La", "method": "These results are calculated by density functional theory, in the hybrid HSE06 unless a key names another functional. The film is modelled by 6 periodic cells, with no surface, which were chosen from 8 for a low energy, a wide gap and few dangling bonds. First the learned potential PET-MAD-S 1.6 quenched them from the melt at about 70 K/ps, with springs to keep hot anions from pairing. r²SCAN then aged each by keeping whichever of over 100 local disturbances lowered it, and r²SCAN+rVV10 relaxed it to zero stress. Plain r²SCAN then relaxed its atoms once more. Each site is a random La atom of a cell. The film only relaxes about the defect, and isn't melted or annealed with it, so an impurity that was there during growth may be bonded otherwise. Our plane-wave PAW DFT code relaxed each charge at fixed volume and spin, first in r²SCAN (500 eV) from distorted starts and from the neighbouring charges' structures, and then in HSE06 (450 eV) from the best of those, at Γ. Spin–orbit coupling and zero-point motion are left out. Charged cells have Kumagai and Oba's correction, and vertical levels that of Gake et al., both in our own code, with the film's dielectric constants from perturbation theory in r²SCAN, at Γ in one to three of its cells.", "known_error": "In our tests, mostly on vacancies, H and main-group guests in oxides and nitrides, a site's thermodynamic level in HSE06 moved by 0.05 eV in VASP at the same structures (root mean square), by 0.2 in a cell four times as large, and by 0.2 with 60% more starts, which moved a mean of six sites by 0.1. Most hardly moved, and a few by 1 eV or more. Those starts moved HSE06's vertical levels by 0.4 eV, and formation energies in both HSE06 and r²SCAN by 0.2, apart from two sites in Si₃N₄. Where we compared them, HSE06's gaps of such cells lay from about 1.5 eV under measured ones (SiO₂ and AlN) to about 1 over (Nb₂O₅), so whether a level near an edge is in a real film's gap isn't settled.", "check_against_measurements": "In HSE06, eleven vertical levels in amorphous oxides were 0.9 eV from measured absorption, photoemission and detrapping energies (root mean square), which misses our bar of 0.6, though an absorption also has the attraction that these leave out. The error in a change was 1.2 eV, against 2.1 for predicting none. HSE06's thermodynamic levels in two silicate glasses failed against redox potentials in melts: under 80% of pairs were in order, and changes were worse than predicting none. A melt compensates each charge and these cells don't, and the errors follow the defect's charge, by about 1 eV for each unit.", "warnings": ["Where a relaxed state has an unpaired hole on the film's anions, its spin was only tried parallel to the 4f shell's."], "definitions": "A level is the Fermi level at which two relaxed charges are equal in energy, whatever barrier lies between them. A vertical level keeps the atoms of its first charge, and has no attraction between electron and hole. Each method's edges are its own highest filled and lowest empty levels of the same cell with nothing added. They can be tail states, and they and the film's own traps can lie on the miscoordinated atoms that a fast quench leaves. U is the level at which a charge gains an electron less that at which it loses one. It is given only at sites where every carrier is on or beside the defect, and the spin on the Yb changes in both steps with no bond between anions made or broken, so its mean needn't be the difference of the mean levels. A carrier counts as spread if under about half of it lies in a sphere of 15 atoms' volume. So small a cell can't hold a shallow, hydrogen-like state. A state with no unpaired electron is spin-restricted. Each method has its own state of each charge, which is the lowest that it found, except that one with a spread carrier has to be 0.7 eV lower to count, and one with a carrier trapped elsewhere 0.5 eV. Charges that weren't tried can be lower, as the film itself can trap further carriers. A bond is any contact within 0.45 Å of the covalent radii's sum that no third atom bridges at over 80°. Formation energies have the Fermi level at the method's own valence edge, and exchange atoms with fcc Yb and double hcp La. They leave out what the glass itself gained, where undoing the defect shows a gain. If the Yb held all the change, its formal valence would be the charge plus 3. An atom's spin or share is that in its Voronoi cell.", "charges_tried": ["+1", "0", "−1"], "site": "4 of 6", "place_angstrom": [6.94, 9.87, 1.71], "bonds_of_the_La_that_was_there_in_r2scan": "O at 2.33, O at 2.36, O at 2.48, O at 2.53, O at 2.60, O at 2.61, O at 2.79 Å", "the_host_cells_atoms_by_number_of_bonds_in_r2scan": {"La": {"7": 9, "8": 11}, "O": {"2": 6, "3": 37, "4": 27}, "Si": {"4": 20}}, "structure_before_relaxing_made_from_the_r2scan_host": {"lattice_angstrom": [[11.594, 0.433, 0.045], [0.423, 11.785, 0.27], [0.039, 0.266, 11.547]], "positions_angstrom": {"La1": [11.69, 1.93, 10.13], "La2": [5.4, 6.69, 3.81], "La3": [5.54, 3.78, 9.03], "La4": [1.68, 7.11, 2.46], "La5": [2.42, 5.55, 10.55], "La6": [10.77, 10.12, 4.49], "La7": [8.14, 5.8, 6.64], "La8": [7.86, 1.91, 0.59], "La9": [2.31, 8.51, 5.87], "La10": [8.22, 9.17, 9.61], "La11": [11.23, 7.42, 8.13], "La12": [4.3, 11.31, -0.35], "La13": [8.88, 5.69, 10.52], "La14": [5.72, 9.76, 6.34], "La15": [11.24, 1.86, 6.17], "La16": [9.52, 6.13, 2.95], "La17": [7.69, 0.69, 6.08], "La18": [2.5, 3.75, 3.77], "La19": [3.79, 1.37, 6.9], "O20": [11.83, 5.57, 4.06], "O21": [1.17, 5.06, 8.59], "O22": [5.04, 6.18, 0.65], "O23": [7.42, 1.89, 9.53], "O24": [5.51, 12.78, 9.32], "O25": [6.96, 2.61, 4.5], "O26": [6.04, 2.8, 6.89], "O27": [5.96, 5.86, 8.06], "O28": [0.39, 9.15, 11.38], "O29": [3.55, 8.46, 3.29], "O30": [6.94, 7.68, 5.48], "O31": [5.33, 1.5, 0.43], "O32": [8.02, 8.3, 3.1], "O33": [1.81, 0.94, 11.66], "O34": [9.4, 1.95, 4.73], "O35": [0.67, 3.67, 10.91], "O36": [2.05, 1.39, 5.09], "O37": [5.17, 3.83, 1.8], "O38": [0.91, 8.43, 4.11], "O39": [6.08, 4.99, 5.26], "O40": [8.93, 7.01, 8.53], "O41": [1.37, 4.0, 6.07], "O42": [10.89, 7.77, 1.8], "O43": [10.59, 5.49, 6.58], "O44": [0.71, 11.15, 8.43], "O45": [10.34, 11.55, 6.72], "O46": [8.82, 4.54, 4.57], "O47": [3.11, 2.29, 1.72], "O48": [8.54, 3.02, 2.39], "O49": [0.53, 2.5, 1.81], "O50": [6.31, 8.57, 8.31], "O51": [4.29, 7.69, 7.0], "O52": [1.46, 4.9, 1.29], "O53": [5.73, 9.53, 3.85], "O54": [9.49, 2.04, 7.83], "O55": [4.49, 10.74, 1.95], "O56": [4.0, 3.8, 10.99], "O57": [3.32, 5.77, 3.69], "O58": [3.26, 3.56, 8.01], "O59": [9.45, 9.68, 0.51], "O60": [6.91, 4.52, 11.41], "O61": [11.02, 10.83, 2.35], "O62": [8.01, 4.22, 8.55], "O63": [0.96, 11.17, 5.2], "O64": [8.16, 10.04, 5.28], "O65": [7.0, 11.34, 10.95], "O66": [2.44, 0.51, 9.03], "O67": [9.53, 3.19, 10.31], "O68": [7.12, 7.39, 10.9], "O69": [3.52, 10.73, 4.56], "O70": [10.12, 7.74, 10.82], "O71": [5.87, 11.94, 6.24], "O72": [5.31, 8.88, 0.04], "O73": [7.66, 11.35, 8.43], "O74": [1.63, 0.33, 2.7], "O75": [1.45, 7.59, 9.46], "O76": [4.32, 2.97, 4.97], "O77": [2.56, 7.76, 11.76], "O78": [3.18, 10.48, 7.41], "O79": [0.26, 9.03, 6.87], "O80": [9.88, 0.77, 11.46], "O81": [1.09, 6.57, 6.18], "O82": [2.54, 9.91, 10.04], "O83": [10.27, 9.83, 8.85], "O84": [8.49, 11.58, 1.96], "O85": [7.05, 5.7, 2.22], "O86": [4.61, 7.21, 9.77], "O87": [10.37, 4.9, 1.03], "O88": [0.79, 2.45, 7.99], "O89": [9.53, 7.72, 5.08], "Si90": [0.27, 3.86, 0.87], "Si91": [10.62, 8.49, 0.39], "Si92": [7.01, 12.23, 9.6], "Si93": [9.93, 11.14, 1.26], "Si94": [1.67, 3.8, 7.73], "Si95": [8.14, 8.49, 4.73], "Si96": [11.13, 10.62, 7.77], "Si97": [1.75, 8.6, 10.66], "Si98": [2.35, 10.9, 8.71], "Si99": [4.25, 9.9, 3.3], "Si100": [8.48, 3.08, 3.99], "Si101": [5.8, 3.42, 5.39], "Si102": [5.27, 7.3, 8.23], "Si103": [6.13, 5.0, 1.11], "Si104": [5.52, 7.63, 11.11], "Si105": [1.83, 0.02, 4.26], "Si106": [8.7, 2.83, 8.96], "Si107": [11.91, 5.7, 5.68], "Si108": [1.73, 1.4, 1.53], "Si109": [4.41, 2.76, 0.8], "Yb110": [6.94, 9.87, 1.71]}}, "gap_in_hse06_ev": 5.71, "gap_in_r2scan_ev": 4.49, "levels": [{"charges": "+1/0", "above_valence_edge_in_hse06_ev": 1.16, "below_conduction_edge_in_hse06_ev": 4.56, "above_valence_edge_in_r2scan_ev": 0.36, "notes_on_hse06": ["Here a carrier lies mainly on the film's atoms beyond the defect's first neighbours at charge +1, in a trap that the film has anyway or that the defect made."]}, {"charges": "0/−1", "above_valence_edge_in_hse06_ev": 4.03, "below_conduction_edge_in_hse06_ev": 1.68, "above_valence_edge_in_r2scan_ev": 2.75}], "vertical_levels": [{"from_charge": "0", "to_charge": "−1", "above_valence_edge_in_hse06_ev": 5.45, "below_conduction_edge_in_hse06_ev": 0.26}, {"from_charge": "−1", "to_charge": "0", "above_valence_edge_in_hse06_ev": 2.52, "below_conduction_edge_in_hse06_ev": 3.19}], "states_in_hse06": [{"charge": "+1", "unpaired_electrons": 2, "carriers": "some trapped elsewhere in the film", "lowest_of_the_charges_tried_at_fermi_levels": "below 1.16 eV", "formation_energy_in_r2scan_ev": 0.69, "correction_included_in_hse06_ev": 0.06, "bonds_of_the_added_Yb": "O at 2.13, O at 2.14, O at 2.18, O at 2.26, O at 2.34, O at 2.80 Å", "atoms_with_most_spin": [{"atom": "Yb110", "spin": 0.99}, {"atom": "O38", "spin": 0.53, "from_the_added_atom_angstrom": 6.2, "bonds": "La at 2.32, La at 2.33, La at 2.35 Å"}, {"atom": "O55", "spin": 0.45, "from_the_added_atom_angstrom": 4.2, "bonds": "Si at 1.62, La at 2.42 Å"}], "other_minima": [{"uncorrected_energy_over_this_in_hse06_ev": 0.9, "unpaired_electrons": 2}], "unpaired_electrons_tried_in_either_method": [2], "starts": {"HSE06": 3, "r²SCAN": 12}, "largest_force_ev_per_angstrom": 0.014, "relaxed_positions_of_atoms_that_moved_over_0.15_angstrom": {"La2": [5.52, 6.58, 3.78], "La9": [2.46, 8.4, 6.09], "La14": [5.7, 9.62, 6.39], "La17": [7.59, 0.58, 6.03], "O22": [5.16, 6.23, 0.81], "O27": [6.05, 5.82, 8.24], "O29": [4.57, 8.74, 4.35], "O32": [7.35, 8.52, 3.02], "O34": [9.3, 2.02, 4.95], "O38": [1.36, 8.68, 4.04], "O43": [10.53, 5.62, 6.51], "O47": [3.08, 2.46, 1.72], "O48": [8.62, 2.95, 2.51], "O51": [4.32, 7.58, 7.21], "O53": [5.03, 10.63, 2.39], "O54": [9.75, 1.94, 8.19], "O55": [2.76, 9.33, 2.46], "O57": [3.32, 5.91, 3.6], "O61": [10.86, 10.76, 2.41], "O62": [8.07, 4.09, 8.51], "O63": [0.8, 11.38, 5.1], "O64": [8.0, 10.11, 5.17], "O67": [9.46, 3.21, 10.48], "O69": [3.41, 10.9, 4.59], "O71": [5.81, 11.81, 6.3], "O72": [5.35, 8.91, 0.2], "O74": [1.64, 0.51, 2.68], "O81": [1.0, 6.66, 6.05], "O84": [8.35, 11.5, 1.88], "O85": [7.21, 5.6, 2.21], "O86": [4.69, 7.23, 9.93], "O89": [9.51, 8.0, 4.48], "Si95": [8.01, 8.61, 4.51], "Si99": [3.97, 9.92, 3.37], "Si102": [5.35, 7.26, 8.4], "Si104": [5.6, 7.66, 11.25], "Si105": [1.75, 0.17, 4.25], "Si106": [8.74, 2.76, 9.1], "Yb110": [6.85, 9.95, 1.51]}}, {"charge": "0", "unpaired_electrons": 1, "carriers": "on or beside the defect", "lowest_of_the_charges_tried_at_fermi_levels": "above 1.16 eV and below 4.03 eV", "formation_energy_in_r2scan_ev": 1.05, "bonds_of_the_added_Yb": "O at 2.11, O at 2.15, O at 2.18, O at 2.29, O at 2.31, O at 2.73 Å", "atoms_with_most_spin": [{"atom": "Yb110", "spin": 0.99}], "other_minima": [{"uncorrected_energy_over_this_in_hse06_ev": 0.28, "unpaired_electrons": 1}], "unpaired_electrons_tried_in_either_method": [1], "starts": {"HSE06": 2, "r²SCAN": 13}, "largest_force_ev_per_angstrom": 0.043, "relaxed_positions_of_atoms_that_moved_over_0.15_angstrom": {"La2": [5.54, 6.57, 3.71], "La4": [1.79, 7.43, 2.24], "La9": [2.38, 8.38, 5.96], "La12": [4.25, 11.28, -0.17], "La14": [5.57, 9.65, 6.25], "La17": [7.59, 0.56, 6.03], "La18": [2.48, 3.96, 3.76], "O22": [5.2, 6.25, 0.76], "O28": [0.49, 9.03, 11.39], "O29": [4.57, 8.72, 4.12], "O32": [7.46, 8.49, 2.99], "O33": [1.88, 1.09, 11.69], "O34": [9.3, 2.04, 4.96], "O38": [1.18, 8.53, 4.1], "O43": [10.5, 5.6, 6.53], "O47": [3.11, 2.51, 1.74], "O48": [8.58, 2.89, 2.51], "O49": [0.53, 2.66, 1.79], "O51": [4.28, 7.61, 7.15], "O52": [1.41, 5.07, 1.17], "O53": [5.27, 10.74, 2.38], "O54": [9.74, 1.95, 8.17], "O55": [3.03, 9.52, 2.01], "O57": [3.3, 6.0, 3.55], "O63": [0.86, 11.3, 5.11], "O64": [7.93, 10.11, 5.17], "O67": [9.47, 3.23, 10.46], "O69": [3.46, 10.84, 4.45], "O71": [5.79, 11.83, 6.32], "O72": [5.43, 8.94, 0.15], "O74": [1.63, 0.59, 2.74], "O75": [1.51, 7.63, 9.31], "O77": [2.67, 7.65, 11.57], "O85": [7.28, 5.62, 2.13], "O86": [4.73, 7.28, 9.86], "O89": [9.49, 7.98, 4.59], "Si95": [8.0, 8.61, 4.53], "Si99": [4.06, 9.95, 3.14], "Si108": [1.74, 1.6, 1.53], "Yb110": [7.0, 9.94, 1.48]}}, {"charge": "−1", "unpaired_electrons": 0, "carriers": "on or beside the defect", "lowest_of_the_charges_tried_at_fermi_levels": "above 4.03 eV", "formation_energy_in_r2scan_ev": 3.8, "correction_included_in_hse06_ev": 0.14, "bonds_of_the_added_Yb": "O at 2.30, O at 2.30, O at 2.30, O at 2.50, O at 2.51, O at 2.69 Å", "other_minima": [{"uncorrected_energy_over_this_in_hse06_ev": 0.06, "unpaired_electrons": 0}], "unpaired_electrons_tried_in_either_method": [0], "starts": {"HSE06": 2, "r²SCAN": 13}, "largest_force_ev_per_angstrom": 0.045, "relaxed_positions_of_atoms_that_moved_over_0.15_angstrom": {"La2": [5.59, 6.59, 3.73], "La4": [1.79, 7.45, 2.24], "La9": [2.36, 8.38, 6.0], "La12": [4.31, 11.09, 0.1], "La14": [5.58, 9.63, 6.3], "La17": [7.55, 0.56, 5.99], "La18": [2.48, 4.0, 3.73], "O22": [5.15, 6.22, 0.75], "O28": [0.5, 9.02, 11.4], "O29": [4.64, 8.75, 4.12], "O32": [7.64, 8.21, 3.11], "O34": [9.28, 2.07, 4.97], "O38": [1.21, 8.55, 4.11], "O46": [8.69, 4.62, 4.54], "O47": [3.11, 2.46, 1.75], "O48": [8.59, 2.9, 2.49], "O49": [0.53, 2.66, 1.79], "O51": [4.28, 7.57, 7.14], "O52": [1.43, 5.07, 1.21], "O53": [5.2, 10.82, 2.39], "O54": [9.78, 1.95, 8.21], "O55": [3.05, 9.53, 2.02], "O57": [3.31, 6.03, 3.55], "O62": [8.08, 4.08, 8.52], "O63": [0.81, 11.32, 5.11], "O64": [7.93, 10.06, 5.16], "O67": [9.48, 3.23, 10.5], "O69": [3.39, 10.8, 4.48], "O71": [5.77, 11.82, 6.27], "O74": [1.61, 0.57, 2.74], "O75": [1.5, 7.66, 9.28], "O77": [2.66, 7.65, 11.55], "O85": [7.25, 5.58, 2.1], "O89": [9.55, 7.92, 4.84], "Si99": [4.06, 9.97, 3.17], "Si106": [8.77, 2.76, 9.12], "Si108": [1.72, 1.57, 1.53], "Yb110": [7.12, 9.83, 1.58]}}]}